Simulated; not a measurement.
{"formula": "CaLa2SbN", "space_group": "P4/mmm", "property": "relaxed structure and formation energy", "method": {"name": "r²SCAN+rVV10", "program": "dft"}, "notes": ["A learned potential took the relaxation's first steps, and DFT finished it. No distortion of lower symmetry was looked for, except any that an order of spins or orbitals brings, so the crystal may be unstable against one.", "The values with spin–orbit coupling rest on a further run, with no atom moved. All the others leave it out.", "The hull is built from a list of measured and predicted phases of these elements, in the same method. Most of those were relaxed by a learned potential and then loosely by DFT, which in a few left the potential's cell as it was.", "The states at the Fermi level are averaged over about 0.1 eV.", "The formation energy is relative to fcc Ca, double hcp La, rhombohedral Sb and N₂ molecules.", "Our list of phases has no other structure of this formula, so none was compared."], "values": {"formation_energy_eV_per_atom": -1.242, "energy_above_hull_meV_per_atom": 70, "cohesive_energy_eV_per_atom": 4.9, "band_gap_eV": 0.0, "states_at_fermi_level_per_eV_per_atom": 0.62, "unenhanced_sommerfeld_coefficient_mJ_per_K2_per_mol_of_atoms": 1.46, "density_g_per_cm3": 6.05, "volume_Å3_per_atom": 24.91, "magnetic_order": "none", "formation_energy_with_spin_orbit_eV_per_atom": -1.242, "band_gap_with_spin_orbit_eV": 0.0, "states_at_fermi_level_with_spin_orbit_per_eV_per_atom": 0.62, "dimensions_of_bonding": 3, "is_polar": false, "nearest_neighbours_Å": {"Ca–N": 2.44, "La–N": 2.52, "La–Sb": 3.51}, "neighbours": {"Ca": "2 N at 2.44 Å (180° apart), 8 La at 3.51 Å and 4 Sb at 3.57 Å", "La": "2 N at 2.52 Å (180° apart), 4 Ca at 3.51 Å, 4 Sb at 3.51 Å and 4 La at 3.57 Å", "Sb": "8 La at 3.51 Å and 4 Ca at 3.57 Å [cuboctahedron]", "N": "2 Ca at 2.44 Å and 4 La at 2.52 Å [NCa₂La₄ octahedron]"}, "lowest_mixture_of_other_formulas": [{"formula": "Ca2La2Sb2N", "space_group": "I4/mmm", "share_of_atoms": 0.7, "formation_energy_eV_per_atom": -1.411, "structure_is_from": "Alexandria"}, {"formula": "La4N3", "space_group": "R-3m", "share_of_atoms": 0.233, "formation_energy_eV_per_atom": -1.388, "structure_is_from": "OQMD"}, {"formula": "La", "share_of_atoms": 0.067}], "energy_above_that_mixture_meV_per_atom": 70}, "structure": {"cell": {"a": 5.048, "c": 4.889}, "sites": [["Ca", "1a", 0, 0, 0], ["La", "2e", 0, 0.5, 0.5], ["Sb", "1c", 0.5, 0.5, 0], ["N", "1b", 0, 0, 0.5]], "relaxed_in": "r²SCAN+rVV10", "before_relaxation": {"source": "a calculated one from the Alexandria database", "space_group": "P4/mmm", "cell": {"a": 5.073, "c": 4.922}, "sites": [["Ca", "1a", 0, 0, 0], ["La", "2e", 0, 0.5, 0.5], ["Sb", "1c", 0.5, 0.5, 0], ["N", "1b", 0, 0, 0.5]]}}, "notes_on_the_results": {"notes": ["No lower state came from starting with parallel or opposed spins."], "on_the_method": {"known_error": "On compounds with a large volume per atom in our tests, it missed measured formation enthalpies by 0.06 eV per atom and volumes by 1.7% on average. Its competing phases and elements may have used any of our builds. Put on one zero, their energies agreed within 0.13 meV per atom in nine of ten, but about one magnetic run in fifty ended in another state."}}, "run_times": {"relaxation_and_ground_state": ["The learned potential PET-MAD, first guess at the structure, which DFT may not use (5 atoms): 17 s on 4 vCPUs (AMD EPYC).", "r²SCAN+rVV10 single point, 11 runs: from 6 s (5 atoms, 256 k-points, light settings) to 16 s (10 atoms, 5×5×5 k-mesh, spin-polarised, light settings) on 4 vCPUs (AMD EPYC), summing to 2.1 min.", "r²SCAN+rVV10 single point (10 atoms, 128 k-points, spin-polarised, light settings): 9 s on 16 vCPUs (AMD EPYC).", "r²SCAN+rVV10 relaxation (5 atoms, 288 k-points, 5 steps): 15 s on 4 vCPUs (AMD EPYC).", "r²SCAN+rVV10 single point with band energies (5 atoms, 360 k-points, bands at 183 k-points): 13 s on 4 vCPUs (AMD EPYC).", "r²SCAN+rVV10 single point with density of states (5 atoms, 128 k-points, 1,024-point k-mesh for the density of states): 11 s on 4 vCPUs (AMD EPYC).", "r²SCAN+rVV10+SOC single point with density of states (5 atoms, 128 k-points, 1,024-point k-mesh for the density of states): 16 s on 16 vCPUs (AMD EPYC).", "Together these used 19 vCPU-minutes."]}}